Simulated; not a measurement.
{"formula": "FrK2Ga9", "space_group": "I-4m2", "property": "refractive index and optical absorption", "method": {"name": "r²SCAN by independent particles, moved to HSE06's gap, without excitons, local fields, phonons or spin–orbit coupling", "program": "dft", "known_error": "In our tests on 54 crystals with direct gaps over 1.2 eV, it missed the refractive index measured below the gap by 3% on average, while Abbe numbers were about a quarter too high, and absorption near the edge was often only half the measured."}, "notes": ["Coordinates of k are in the reciprocal axes of the conventional cell.", "The remaining notes are on the crystal's structure and ground state.", "Nearly all the compounds of Fr from which the hull is built are copies of like elements' compounds, so a missing competing phase is likelier than usual."], "caution": "The crystal's structure or ground state is in some doubt; see the notes after the results.", "values": {"refractive_index_at_long_wavelengths": 5.17, "electronic_permittivity": 26.7, "refractive_index_at_589_nm": 4.82, "refractive_index_at_589_nm_by_polarisation": {"across c": 4.11, "along c": 6.0}, "birefringence_at_long_wavelengths": 0.315, "birefringence_at_589_nm": 1.885, "abbe_number": null, "onset_of_direct_absorption_at_1_per_μm_eV": 0.62, "onset_above_band_gap_eV": 0.25, "onset_of_direct_absorption_at_10_per_μm_eV": 0.75, "direct_absorption_at_589_nm_per_μm": 68, "efficiency_of_an_ideal_solar_cell_0.5_μm_thick_by_direct_absorption_percent": 7.4}, "structure": {"cell": {"a": 6.253, "c": 15.25}, "sites": [["Fr", "2a", 0, 0, 0], ["K", "4f", 0, 0.5, 0.1284], ["Ga", "2b", 0, 0, 0.5], ["Ga", "8i", 0.2064, 0, 0.2248], ["Ga", "8i", 0.3046, 0, 0.3897]], "relaxed_in": "r²SCAN", "starting_structure": "a guess, made by putting other elements into another crystal's structure, with its cell estimated from like compounds, by learned potentials and a fit to DFT's volumes"}, "ground_state": {"method": "r²SCAN", "program": "dft", "energy_above_hull_meV_per_atom": 13, "magnetic_order": "none"}, "notes_on_the_results": {"notes": ["Every transition is moved up by 0.14 eV, which makes the least direct gap 0.59 eV, as in HSE06. The band gap in HSE06 is 0.37 eV, and without phonons nothing is absorbed between the two.", "The transition across r²SCAN's least direct gap, at a point near k = (0.42, 0.42, 0), is weak: its Kane energy 2|p|²/m is 0.49 eV, as a mean over polarisations (0.73 across c and 0.00 along c). The first transition at that point whose mean Kane energy is 1 eV or more lies 0.51 eV higher.", "The polarisations' onsets lie close together: their spread, from where one reaches 1 per μm to where all do, is 0.06 eV.", "Up to 8 eV, the mean ε₂, smoothed by 0.1 eV, has peaks of 27 at 1.4 eV and 29 at 2.1 eV.", "Light of 589 nm lies above the direct gap, so the index there is the real part of a complex one, which we haven't tested and which can change fast with the wavelength. The mean index doesn't rise from 656 nm to 486, where it is 5.09 and 3.81, so it has no Abbe number.", "Sunlight (AM1.5G) offers 67.3 mA/cm² above the band gap of 0.37 eV, of which a film 500 nm thick on a mirror, with no reflection at its front, absorbs 62.0 by direct transitions. With only the radiative loss of a perfect absorber with that gap, a film's efficiency would be 7.4%.", "The onsets share the error of HSE06's gap. In our tests on 27 semiconductors to which it gave under 1 eV, HSE06 missed the measured gap by 0.2 eV on average.", "The remaining notes are on the crystal's structure and ground state.", "In r²SCAN, a gap as narrow as this crystal's is often half the real one, or less."]}, "run_times": {"this_property": ["HSE06 single point with band energies, 3 runs (12 atoms, 75 k-points): from 21 s (bands at 9 k-points) to 59 s (bands at 10 k-points) on 32 vCPUs (AMD EPYC), summing to 1.7 min.", "r²SCAN single point with independent-particle optics, 2 runs (12 atoms, 147 k-points): 24 s (1 k-point for the optics, 16 empty bands) and 5.3 min (55 empty bands, k·p interpolation between the k-points) on 4 vCPUs (AMD EPYC).", "Together these used 77 vCPU-minutes."]}}